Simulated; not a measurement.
{"formula": "AgSbSe2", "space_group": "C2/c", "property": "spin–orbit splittings at the band edges", "method": {"name": "r²SCAN with spin–orbit coupling", "program": "dft", "known_error": "In our tests on 11 semiconductors with no atom heavier than tellurium, r²SCAN's split-off energies were typically 5% under the measured ones (in Carrier and Wei, arXiv:cond-mat/0403409), while its gaps are usually too narrow, and its spin splittings have had only one test against measurement (Sakano et al., arXiv:1205.3005)."}, "notes": ["The bands, and so the gap, were made self-consistent with spin–orbit coupling, with no atom moved.", "The crystal has an inversion, which with time reversal keeps every level twofold, so no band's spins are split.", "Coordinates of k are in the reciprocal axes of the conventional cell.", "The remaining notes are on the crystal's structure and ground state.", "r²SCAN+rVV10 puts Cu's and Ag's filled d levels too high, so such a compound's gap is typically 0.6 to 1.1 eV too narrow, and can close."], "structure": {"cell": {"a": 12.857, "b": 4.35, "c": 7.105, "beta": 96.58}, "sites": [["Ag", "4c", 0.25, 0.25, 0], ["Sb", "4e", 0, 0.2101, 0.25], ["Se", "8f", 0.1303, 0.1813, 0.6139]], "relaxed_in": "r²SCAN+rVV10", "starting_structure": "a calculated one from the Alexandria database"}, "values": {"r²SCAN_gap_without_the_coupling_eV": 0.73, "r²SCAN_gap_with_the_coupling_eV": 0.7, "valence_top_at": "near k = (0.38, 0.21, 0.4)", "conduction_bottom_at": "near k = (0.36, 0, −0.42)", "valence_spin_splitting_meV": 0, "valence_spin_splitting_coefficient_α_eV_Å": 0, "conduction_spin_splitting_meV": 0, "conduction_spin_splitting_coefficient_α_eV_Å": 0}, "measured": ["Measured on AgSbSe2 (Fm-3m): band gap 0.58 eV (298 K)."], "ground_state": {"method": "r²SCAN+rVV10", "program": "dft", "energy_above_hull_meV_per_atom": 0, "magnetic_order": "none"}, "notes_on_the_results": {"notes": ["Without the coupling, neither edge is a threefold level that lies clear of the other bands, so no split-off energy is given."]}, "run_times": {"this_property": ["r²SCAN single point, 2 runs (8 atoms): 7 s (48 k-points) and 13 s (192 k-points) on 4 vCPUs (AMD EPYC).", "r²SCAN single point with band energies, 2 runs (8 atoms, 120 k-points): 12 s (bands at 134 k-points) and 16 s (bands at 183 k-points) on 16 vCPUs (AMD EPYC).", "r²SCAN single point with band energies, 2 runs (8 atoms, 120 k-points): 12 s (bands at 15 k-points) and 21 s (bands at 97 k-points) on 4 vCPUs (AMD EPYC).", "r²SCAN+SOC single point with band energies (8 atoms, 72 k-points, with a search for the band edges over many further k-points): 12 s on 16 vCPUs (AMD EPYC).", "Together these used 14 vCPU-minutes."]}}